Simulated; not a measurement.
{"formula": "Cu2ScInO4", "space_group": "P-3m1", "property": "point defect", "of": {"defect": "In on Sc's site"}, "method": {"name": "r²SCAN supercell at one k-point, searched from several starting structures in PBEsol, corrected for its size, and set against HSE06's band edges", "program": "VASP 6.6.1, with our DFT code for the band edges and the permittivity, and pydefect 0.10.1 for the correction"}, "notes": ["Charges from +2 to −2 were calculated, in a supercell of 72 atoms whose images lie 9.8 Å apart. There, at one mean-value k-point, away from Γ, VASP relaxed 14 defect structures with PBEsol, and then, with r²SCAN, the best at each charge that the defect held. A relaxation stops, often at its first step in the second functional, once it is predicted to gain under 4 meV more in the first or 8 meV in the second, and that gain is counted. One that runs out of steps may have up to 50 meV left. The size correction (after Kumagai and Oba) uses a static permittivity of 7.3 to 12.2 by axis.", "O₂ is taken as no richer than at 1000 K and 1 bar, and all else is at 0 K.", "An electron that might trap itself beside it wasn't sought. Only the nearest neighbours are listed, so longer bonds may be left out.", "The remaining notes are on the crystal's structure and ground state.", "r²SCAN binds monovalent Cu in oxides too weakly against divalent Cu and the metal, by about 0.1 eV for each Cu atom in our test against measurement. So it makes Cu₂O unstable against CuO and Cu, though the real one is stable.", "r²SCAN puts Cu's and Ag's filled d levels too high, so such a compound's gap is typically 0.8 to 1.5 eV too narrow, and can close."], "values": {"host_band_gap_eV": 2.11, "stable_charges": [0], "transition_levels": [], "formation_energy_with_fermi_level_at_valence_band_top_eV": {"0": 0.28}, "formation_energy_with_fermi_level_in_mid_gap_eV": 0.28, "growth_for_these_energies": {"favours_the_defect": "most", "chemical_potentials_from_elements_at_0_K_eV": {"In": -2.31, "Sc": -7.33}, "in_equilibrium_with": ["the phases into which the crystal would decompose, in its place", "solid In₂O₃ from the Materials Project", "solid Sc₂O₃ from the Materials Project"]}}, "structure": {"cell": {"a": 3.26, "c": 11.46}, "sites": [["Cu", "2d", "1/3", "2/3", 0.2455], ["Sc", "1a", 0, 0, 0], ["In", "1b", 0, 0, 0.5], ["O", "2d", "1/3", "2/3", 0.0871], ["O", "2d", "1/3", "2/3", 0.4056]], "relaxed_in": "r²SCAN", "starting_structure": "a calculated one from the Open Quantum Materials Database"}, "ground_state": {"method": "r²SCAN", "program": "our DFT code", "energy_above_hull_meV_per_atom": 19, "magnetic_order": "none"}, "notes_on_the_results": {"notes": ["Aligned by the mean electrostatic potential, HSE06's valence-band top lies 0.74 eV below r²SCAN's, and its conduction-band bottom 0.28 eV above r²SCAN's, whose gap is 1.09 eV with the supercell's settings. Unless it is said below, a deep level stays put while those edges move, so its depth changes by that edge's shift.", "The defect is neutral at every Fermi level, with no level in the gap.", "At a charge of 0, it has 6 O at 2.18 Å, where Sc had 6 O at 2.13 Å.", "These energies put the crystal 19 meV per atom above its competing phases of other formulas, which is within the functional's error, so it is taken as level with them, which narrows the chemical potentials' range or fixes them."], "on_the_method": {"known_error": "This sort of defect wasn't checked systematically, but donors' levels deeper than 0.1 eV were 0.4 eV from measured ones on average, and anion vacancies' 0.6 eV; formation energies were 0.5 eV off for Schottky and Frenkel pairs, nearly all in halides, and a like calculation of neutral oxygen vacancies was 0.8 eV off."}}, "run_times": {"this_property": ["Our DFT code, r²SCAN single point (8 atoms, 98 k-points): 5 s on 4 vCPUs (Intel Xeon).", "Our DFT code, HSE06 single point with band energies (8 atoms, 192 k-points, bands at 4 k-points): 53 s on 16 vCPUs (Intel Xeon).", "Our DFT code, r²SCAN single point with band energies (8 atoms, 225 k-points, bands at 4 k-points): 4 s on 4 vCPUs (Intel Xeon).", "Our DFT code, r²SCAN DFPT Γ-point phonons, permittivity and Born charges with their ground state (8 atoms, 192 k-points, further k-points of its own for the field's response): 23 s on 16 vCPUs (AMD EPYC).", "pydefect, finite-size charge corrections, 12 runs: 2 to 3 s each on 4 vCPUs, summing to 26 s.", "Its runs, timed or not, include those on the perfect crystal, and any on an element, but not those behind its hull of competing phases."]}}